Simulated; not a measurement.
{"formula": "Ba0.381Pb0.619TiO3", "space_group": "P4mm", "property": "random alloy", "of": {"alloy": "Ba1-xPbxTiO3", "x": 0.619}, "method": {"name": "r²SCAN on a special quasirandom cell of 105 atoms, at 0 K and without the entropy of mixing; the gap is HSE06's without spin–orbit coupling, self-consistent on one k-point, plus what a dense mesh adds in the end members, and with degenerate band edges averaged", "program": "The DFT code, and icet 4.0 for the arrangement", "known_error": "In our tests on 25 oxides of early transition metals to which it gave 2 to 4 eV, HSE06 missed the measured gap, mostly an edge of absorption, by 0.4 eV on average, and was usually too wide; in 15 alloys, mostly of tetrahedral semiconductors, its bowing was 0.2 eV off on average."}, "notes": ["Our list of phases has no other structure of this formula, so none was compared."], "caution": "Some of these results are doubtful; see the notes after them.", "values": {"band_gap_eV": 3.29, "band_gap_with_spin_orbit_eV": 3.28, "gap_type": "indirect", "valence_top_at": "X", "conduction_bottom_at": "Γ", "least_direct_gap_eV": 3.71, "gaps_to_the_conduction_edge_at_other_points_eV": {"Z": 3.32}, "bowing_at_this_x_eV": 1.43, "end_members_gaps_in_this_structure_eV": {"BaTiO3": 3.31, "PbTiO3": 3.06}, "mixing_energy_meV_per_atom": 3.9, "interaction_parameter_eV_per_shared_site": 0.082, "formation_energy_eV_per_atom": -2.869, "density_g_per_cm3": 7.05, "volume_Å3_per_atom": 13.03, "volume_above_vegards_law_percent": -1.0}, "structure": {"cell": {"a": 3.91, "c": 4.263}, "sites": [[{"Ba": 0.381, "Pb": 0.619}, "1a", 0, 0, 0], ["Ti", "1b", 0.5, 0.5, 0.5232], ["O", "1b", 0.5, 0.5, 0.1083], ["O", "2c", 0.5, 0, 0.5985]], "relaxed_in": "r²SCAN", "starting_structure": "one between the relaxed BaTiO3 and PbTiO3, both begun in the structure of BaTiO3, which is a measured one from the Crystallography Open Database"}, "ground_state": {"method": "r²SCAN", "program": "dft", "energy_above_hull_meV_per_atom": 4}, "notes_on_the_results": {"notes": ["The bowing is of the gap from X to Γ, which is 4.54 eV in BaTiO3 and 3.07 in PbTiO3.", "By a learned potential, BaTiO3 would distort in this structure and gain 3 meV per atom. Its energy and volume leave that out, while the alloy's cell was free to distort, so the mixing energy may be too low, and the departure from Vegard's law may be the distortion's.", "The structure is the supercell's average, in BaTiO3's symmetry, and the atoms lie up to 0.22 Å from its sites. A learned potential took the relaxation's first steps, and DFT finished it.", "The formation energy is relative to fcc Pb, bcc Ba, ω-Ti (lower in r²SCAN than its usual form) and O₂ molecules."]}, "run_times": {"this_property": ["r²SCAN single point, 6 runs (5 atoms): from 4 s (588 k-points) to 11 s (200 k-points, spin-polarised) on 4 vCPUs (Intel Xeon), summing to 50 s.", "r²SCAN relaxation, 6 runs (5 atoms): from 7 s (5×5×5 k-mesh, 5 steps) to 52 s (128 k-points, 17 steps) on 4 vCPUs, summing to 1.9 min.", "r²SCAN relaxation (105 atoms, 2×2×2 k-mesh, 7 steps): 11 min on 16 vCPUs (Intel Xeon).", "r²SCAN single point with band energies, 8 runs (5 atoms): from 2 s (128 k-points, bands at 6 k-points) to 6 s (21 k-points, bands at 4 k-points) on 4 vCPUs, summing to 32 s.", "r²SCAN single point with band energies (105 atoms, 1 k-point, bands at 5 k-points): 2.2 min on 16 vCPUs (Intel Xeon).", "The learned potential PET-MAD, first guess at the structure, which DFT may not use (5 atoms): 8 s on 4 vCPUs (AMD EPYC).", "The learned potential PET-MAD, relaxations of the shaken end members, with the choice of their supercell (105 atoms): 1.8 min on 4 vCPUs (Intel Xeon).", "HSE06 single point with band energies, 4 runs (5 atoms, bands at 4 k-points): from 20 s (21 k-points) to 38 s (180 k-points) on 16 vCPUs, summing to 1.7 min.", "icet and the learned potential PET-MAD, search for a special quasirandom structure, and its relaxation to start DFT from (105 atoms): 72 s on 4 vCPUs (Intel Xeon).", "r²SCAN+SOC single point with band energies, 2 runs (5 atoms, 21 k-points, bands at 4 k-points): 18 to 19 s each on 4 vCPUs (Intel Xeon).", "HSE06 single point with unfolded bands (105 atoms, 1 k-point, bands at 4 k-points): 47 min on 16 vCPUs (Intel Xeon).", "Together these used 17 vCPU-hours.", "Its runs, timed or not, include those on its pure end members."]}}